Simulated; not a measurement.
{"material": "Si₀.₄₃₇₅Ge₀.₅₆₂₅/Si on Si(001)", "family": "junctions of silicon, germanium and tin", "design": {"substrate": "Si", "face": "001", "first": "Si0.4375Ge0.5625", "second": "Si"}, "junction": "Si₀.₄₃₇₅Ge₀.₅₆₂₅/Si on Si(001)", "substrate": "Si", "face": "001", "method": "VASP. Each layer is strained to the substrate's lattice and relaxed in r²SCAN+rVV10. Its band edges are HSE06's, plus the shift that spin–orbit coupling gives the valence edge in r²SCAN. A superlattice of the two, relaxed in r²SCAN, lines them up. An alloy's conduction edge is the centre of its lowest unfolded valley. Its valence edge comes from the centre of its cell's three top levels, split again by the standard three-band formula, with its parents' calculated splitting under this strain and the cell's own strength of spin–orbit coupling.", "check_against_measurements": {"summary": "Against 19 measured junctions on (001), the barrier for holes missed by 0.10 eV on average, which passed narrowly. Most were measured by only one laboratory each, 17 have pure silicon as one side, and only three differ in tin, by up to 10%. The four barriers for electrons all join silicon to alloys with at most 35% germanium, so those in germanium-rich or tin alloys are unchecked, as are junctions of germanium with its tin alloys, the (110) face and the gaps.", "properties": {"barrier for holes": {"bar": "met", "least_change_taken_as_resolved": "0.2 eV"}, "barrier for electrons": {"bar": "missed, with only four measured junctions against the six needed, though those were 0.05 eV off on average", "least_change_taken_as_resolved": "0.2 eV"}}}, "limits": "The atoms are at rest and the interfaces abrupt. Each layer is taken as coherent and uniform, whether or not it could be grown so. This method's gaps are mostly too small, by up to about 0.3 eV in cubic III–V compounds, 0.5 in cubic II–VI ones and 0.9 in ZnO, so it can close a narrow gap that is really open. Against the centre of the top levels in cells of 256 atoms, in r²SCAN without spin–orbit coupling, an alloy's valence edge was mostly within 0.04 eV, but up to 0.12 too low in alloys of very unlike anions, whose highest, partly localised level lay up to 0.18 above it. The small cell also mixes the valleys, so the conduction edge can lie 0.3 eV above the cell's lowest level, and is then uncertain by about 0.1.", "definition": "A barrier is the step in energy that a carrier meets in passing from the first layer into the second, as the mean of the superlattice's two interfaces. For electrons it is the second layer's conduction edge less the first's, and for holes the first layer's valence edge less the second's.", "barriers_eV": {"HSE06": {"electrons": -0.196, "holes": 0.537}, "HSE06 with spin–orbit coupling": {"electrons": -0.196, "holes": 0.586}}, "alignment_as_calculated": "of type II, with electrons in the second layer and holes in the first, whose edges lie 0.54 eV apart, though its smaller barrier is near enough to zero for the method's error to change the type", "first_layer": {"material": "Si0.4375Ge0.5625", "cell": "one special quasirandom structure of 32 atoms", "unstrained_a_by_Vegards_law_A": 5.555, "mean_strain_in_plane_percent": -2.21, "strain_along_growth_axis_percent": 1.36, "mean_tensile_stress_in_plane_GPa": -3.6, "mean_bond_lengths_A": {"Ge–Ge": 2.417, "Si–Ge": 2.376, "Si–Si": 2.338}, "band_gap_eV": {"HSE06": 0.798, "HSE06 with spin–orbit coupling": 0.733}, "HSE06_valleys_above_conduction_edge_eV": {"Δ": [0.0, 0.0, 0.31], "X": [0.14, 0.14, 0.43], "L": [0.56, 0.58, 0.57, 0.54], "Γ": [1.69]}, "splitting_of_top_two_valence_bands_from_its_parents_under_this_strain_eV": 0.1, "small_cells_own_highest_level_above_the_valence_edge_eV": 0.002, "structure_before_relaxing": {"cell_A": [[7.682, 0.0, 0.0], [0.0, 7.682, 0.0], [0.0, 0.0, 11.346]], "symbols": ["Si", "Ge", "Ge", "Si", "Si", "Si", "Ge", "Si", "Ge", "Ge", "Si", "Si", "Ge", "Ge", "Si", "Ge", "Ge", "Si", "Ge", "Si", "Ge", "Si", "Ge", "Ge", "Ge", "Ge", "Si", "Ge", "Ge", "Si", "Si", "Ge"], "positions_A": [[0.0, 0.0, 0.709], [1.92, 0.0, 2.127], [1.92, 1.92, 3.546], [0.0, 1.92, 4.964], [0.0, 0.0, 6.382], [1.92, 0.0, 7.801], [1.92, 1.92, 9.219], [0.0, 1.92, 10.637], [0.0, 3.841, 0.709], [1.92, 3.841, 2.127], [1.92, 5.762, 3.546], [0.0, 5.762, 4.964], [0.0, 3.841, 6.382], [1.92, 3.841, 7.801], [1.92, 5.762, 9.219], [0.0, 5.762, 10.637], [3.841, 0.0, 0.709], [5.762, 0.0, 2.127], [5.762, 1.92, 3.546], [3.841, 1.92, 4.964], [3.841, 0.0, 6.382], [5.762, 0.0, 7.801], [5.762, 1.92, 9.219], [3.841, 1.92, 10.637], [3.841, 3.841, 0.709], [5.762, 3.841, 2.127], [5.762, 5.762, 3.546], [3.841, 5.762, 4.964], [3.841, 3.841, 6.382], [5.762, 3.841, 7.801], [5.762, 5.762, 9.219], [3.841, 5.762, 10.637]]}, "structure_after_relaxing": {"cell_A": [[7.682, 0.0, 0.0], [0.0, 7.682, 0.0], [0.0, 0.0, 11.261]], "symbols": ["Si", "Ge", "Ge", "Si", "Si", "Si", "Ge", "Si", "Ge", "Ge", "Si", "Si", "Ge", "Ge", "Si", "Ge", "Ge", "Si", "Ge", "Si", "Ge", "Si", "Ge", "Ge", "Ge", "Ge", "Si", "Ge", "Ge", "Si", "Si", "Ge"], "positions_A": [[-0.029, 0.014, 0.704], [1.887, -0.02, 2.116], [1.914, 1.913, 3.576], [-0.008, 1.889, 4.97], [-0.001, -0.014, 6.335], [1.888, -0.023, 7.725], [1.882, 1.88, 9.151], [-0.01, 1.889, 10.579], [-0.0, 3.828, 0.676], [1.908, 3.864, 2.146], [1.884, 5.773, 3.544], [-0.007, 5.795, 4.918], [-0.03, 3.855, 6.305], [1.909, 3.861, 7.751], [1.911, 5.796, 9.122], [-0.007, 5.797, 10.524], [3.871, -0.016, 0.732], [5.795, -0.022, 2.117], [5.769, 1.88, 3.547], [3.85, 1.906, 4.947], [3.841, 0.012, 6.363], [5.793, -0.021, 7.725], [5.8, 1.914, 9.122], [3.849, 1.909, 10.552], [3.841, 3.858, 0.704], [5.774, 3.862, 2.145], [5.799, 5.797, 3.519], [3.848, 5.773, 4.888], [3.872, 3.826, 6.334], [5.775, 3.863, 7.749], [5.771, 5.77, 9.097], [3.848, 5.775, 10.494]]}}, "second_layer": {"material": "Si", "cell": "four atoms", "unstrained_a_by_Vegards_law_A": 5.432, "mean_strain_in_plane_percent": 0.0, "strain_along_growth_axis_percent": 0.0, "mean_tensile_stress_in_plane_GPa": 0.0, "mean_bond_lengths_A": {"Si–Si": 2.352}, "band_gap_eV": {"HSE06": 1.138, "HSE06 with spin–orbit coupling": 1.123}, "HSE06_valleys_above_conduction_edge_eV": {"Δ": [-0.0, -0.0, 0.0], "X": [0.15, 0.15, 0.15], "L": [1.1, 1.1, 1.1, 1.1], "Γ": [2.18]}, "r2SCAN_splitting_of_top_two_valence_bands_eV": 0.0, "structure_before_relaxing": {"cell_A": [[3.841, 0.0, 0.0], [0.0, 3.841, 0.0], [0.0, 0.0, 5.432]], "symbols": ["Si", "Si", "Si", "Si"], "positions_A": [[0.0, 0.0, 0.679], [1.92, 0.0, 2.037], [1.92, 1.92, 3.395], [0.0, 1.92, 4.753]]}, "structure_after_relaxing": {"cell_A": [[3.841, 0.0, 0.0], [0.0, 3.841, 0.0], [0.0, 0.0, 5.432]], "symbols": ["Si", "Si", "Si", "Si"], "positions_A": [[0.0, 0.0, 0.679], [1.92, 0.0, 2.037], [1.92, 1.92, 3.395], [0.0, 1.92, 4.753]]}}, "superlattice_before_relaxing": {"cell_A": [[7.682, 0.0, 0.0], [0.0, 7.682, 0.0], [0.0, 0.0, 33.188]], "symbols": ["Si", "Ge", "Ge", "Si", "Si", "Si", "Ge", "Si", "Ge", "Ge", "Si", "Si", "Ge", "Ge", "Si", "Ge", "Ge", "Si", "Ge", "Si", "Ge", "Si", "Ge", "Ge", "Ge", "Ge", "Si", "Ge", "Ge", "Si", "Si", "Ge", "Si", "Ge", "Ge", "Si", "Ge", "Ge", "Si", "Si", "Ge", "Si", "Ge", "Si", "Ge", "Ge", "Si", "Ge", "Si", "Si", "Si", "Si", "Si", "Si", "Si", "Si", "Si", "Si", "Si", "Si", "Si", "Si", "Si", "Si", "Si", "Si", "Si", "Si", "Si", "Si", "Si", "Si", "Si", "Si", "Si", "Si", "Si", "Si", "Si", "Si", "Si", "Si", "Si", "Si", "Si", "Si", "Si", "Si", "Si", "Si", "Si", "Si", "Si", "Si", "Si", "Si"], "positions_A": [[7.653, 0.014, 0.704], [1.887, 7.662, 2.116], [1.914, 1.913, 3.576], [7.674, 1.889, 4.97], [7.681, 7.668, 6.335], [1.888, 7.659, 7.725], [1.882, 1.88, 9.151], [7.672, 1.889, 10.579], [7.682, 3.828, 0.676], [1.908, 3.864, 2.146], [1.884, 5.773, 3.544], [7.675, 5.795, 4.918], [7.652, 3.855, 6.305], [1.909, 3.861, 7.751], [1.911, 5.796, 9.122], [7.675, 5.797, 10.524], [3.871, 7.666, 0.732], [5.795, 7.66, 2.117], [5.769, 1.88, 3.547], [3.85, 1.906, 4.947], [3.841, 0.012, 6.363], [5.793, 7.661, 7.725], [5.8, 1.914, 9.122], [3.849, 1.909, 10.552], [3.841, 3.858, 0.704], [5.774, 3.862, 2.145], [5.799, 5.797, 3.519], [3.848, 5.773, 4.888], [3.872, 3.826, 6.334], [5.775, 3.863, 7.749], [5.771, 5.77, 9.097], [3.848, 5.775, 10.494], [7.653, 0.014, 11.965], [1.887, 7.662, 13.377], [1.914, 1.913, 14.838], [7.674, 1.889, 16.231], [7.682, 3.828, 11.937], [1.908, 3.864, 13.407], [1.884, 5.773, 14.805], [7.675, 5.795, 16.179], [3.871, 7.666, 11.993], [5.795, 7.66, 13.378], [5.769, 1.88, 14.808], [3.85, 1.906, 16.208], [3.841, 3.858, 11.965], [5.774, 3.862, 13.407], [5.799, 5.797, 14.78], [3.848, 5.773, 16.149], [0.0, 0.0, 17.571], [1.92, 0.0, 18.929], [1.92, 1.92, 20.287], [0.0, 1.92, 21.645], [0.0, 0.0, 23.003], [1.92, 0.0, 24.361], [1.92, 1.92, 25.719], [0.0, 1.92, 27.077], [0.0, 0.0, 28.435], [1.92, 0.0, 29.793], [1.92, 1.92, 31.151], [0.0, 1.92, 32.509], [0.0, 3.841, 17.571], [1.92, 3.841, 18.929], [1.92, 5.762, 20.287], [0.0, 5.762, 21.645], [0.0, 3.841, 23.003], [1.92, 3.841, 24.361], [1.92, 5.762, 25.719], [0.0, 5.762, 27.077], [0.0, 3.841, 28.435], [1.92, 3.841, 29.793], [1.92, 5.762, 31.151], [0.0, 5.762, 32.509], [3.841, 0.0, 17.571], [5.762, 0.0, 18.929], [5.762, 1.92, 20.287], [3.841, 1.92, 21.645], [3.841, 0.0, 23.003], [5.762, 0.0, 24.361], [5.762, 1.92, 25.719], [3.841, 1.92, 27.077], [3.841, 0.0, 28.435], [5.762, 0.0, 29.793], [5.762, 1.92, 31.151], [3.841, 1.92, 32.509], [3.841, 3.841, 17.571], [5.762, 3.841, 18.929], [5.762, 5.762, 20.287], [3.841, 5.762, 21.645], [3.841, 3.841, 23.003], [5.762, 3.841, 24.361], [5.762, 5.762, 25.719], [3.841, 5.762, 27.077], [3.841, 3.841, 28.435], [5.762, 3.841, 29.793], [5.762, 5.762, 31.151], [3.841, 5.762, 32.509]]}, "superlattice_after_relaxing": {"cell_A": [[7.682, 0.0, 0.0], [0.0, 7.682, 0.0], [0.0, 0.0, 33.188]], "symbols": ["Si", "Ge", "Ge", "Si", "Si", "Si", "Ge", "Si", "Ge", "Ge", "Si", "Si", "Ge", "Ge", "Si", "Ge", "Ge", "Si", "Ge", "Si", "Ge", "Si", "Ge", "Ge", "Ge", "Ge", "Si", "Ge", "Ge", "Si", "Si", "Ge", "Si", "Ge", "Ge", "Si", "Ge", "Ge", "Si", "Si", "Ge", "Si", "Ge", "Si", "Ge", "Ge", "Si", "Ge", "Si", "Si", "Si", "Si", "Si", "Si", "Si", "Si", "Si", "Si", "Si", "Si", "Si", "Si", "Si", "Si", "Si", "Si", "Si", "Si", "Si", "Si", "Si", "Si", "Si", "Si", "Si", "Si", "Si", "Si", "Si", "Si", "Si", "Si", "Si", "Si", "Si", "Si", "Si", "Si", "Si", "Si", "Si", "Si", "Si", "Si", "Si", "Si"], "positions_A": [[7.659, -0.001, 0.698], [1.889, 7.664, 2.116], [1.914, 1.91, 3.581], [7.674, 1.887, 4.972], [7.68, 7.667, 6.335], [1.887, 7.658, 7.726], [1.88, 1.878, 9.155], [7.671, 1.887, 10.585], [7.681, 3.84, 0.679], [1.91, 3.86, 2.151], [1.887, 5.774, 3.543], [7.675, 5.796, 4.914], [7.651, 3.856, 6.305], [1.908, 3.861, 7.754], [1.91, 5.797, 9.125], [7.673, 5.799, 10.528], [3.866, 7.674, 0.71], [5.792, 7.663, 2.106], [5.77, 1.876, 3.548], [3.851, 1.906, 4.949], [3.841, 0.012, 6.366], [5.794, 7.66, 7.726], [5.801, 1.913, 9.124], [3.849, 1.907, 10.557], [3.841, 3.847, 0.699], [5.772, 3.858, 2.15], [5.797, 5.8, 3.514], [3.849, 5.774, 4.888], [3.873, 3.826, 6.336], [5.776, 3.863, 7.752], [5.772, 5.77, 9.098], [3.848, 5.777, 10.496], [7.651, 0.013, 11.975], [1.885, 7.661, 13.387], [1.918, 1.917, 14.841], [7.678, 1.917, 16.235], [7.681, 3.828, 11.942], [1.91, 3.866, 13.41], [1.885, 5.77, 14.815], [7.678, 5.768, 16.196], [3.873, 7.664, 12.003], [5.796, 7.659, 13.396], [5.766, 1.89, 14.819], [3.847, 1.912, 16.227], [3.84, 3.86, 11.966], [5.772, 3.864, 13.41], [5.798, 5.789, 14.797], [3.845, 5.772, 16.173], [-0.0, -0.006, 17.575], [1.919, -0.002, 18.934], [1.919, 1.924, 20.283], [0.001, 1.922, 21.644], [0.001, 0.0, 23.001], [1.921, 0.001, 24.358], [1.921, 1.921, 25.715], [0.001, 1.922, 27.071], [-0.0, 0.001, 28.426], [1.921, 0.001, 29.78], [1.92, 1.911, 31.149], [-0.004, 1.891, 32.501], [-0.006, 3.848, 17.565], [1.92, 3.844, 18.918], [1.921, 5.759, 20.286], [0.001, 5.761, 21.645], [0.0, 3.842, 23.002], [1.921, 3.841, 24.358], [1.921, 5.761, 25.715], [0.001, 5.761, 27.072], [0.002, 3.84, 28.43], [1.918, 3.839, 29.796], [1.917, 5.77, 31.143], [-0.004, 5.789, 32.498], [3.842, 0.014, 17.588], [5.763, -0.002, 18.936], [5.764, 1.923, 20.286], [3.841, 1.921, 21.641], [3.841, 0.001, 23.0], [5.761, 0.0, 24.358], [5.761, 1.921, 25.716], [3.84, 1.923, 27.072], [3.841, 0.001, 28.425], [5.76, 0.001, 29.78], [5.761, 1.917, 31.141], [3.844, 1.916, 32.497], [3.847, 3.829, 17.57], [5.763, 3.844, 18.929], [5.761, 5.76, 20.291], [3.841, 5.762, 21.645], [3.841, 3.841, 23.001], [5.761, 3.841, 24.358], [5.761, 5.761, 25.716], [3.84, 5.759, 27.073], [3.839, 3.84, 28.434], [5.764, 3.84, 29.786], [5.764, 5.765, 31.135], [3.844, 5.765, 32.482]]}, "run_times": ["r²SCAN+rVV10 relaxation of a strained layer in VASP, 2 runs (4 to 32 atoms): 43 to 1,274 s each on 16 vCPUs (AMD EPYC, Intel Xeon).", "r²SCAN and HSE06 levels of a strained layer in VASP, 2 runs (4 to 32 atoms): 32 to 2,419 s each on 16 vCPUs (AMD EPYC, Intel Xeon).", "r²SCAN levels of a strained layer, without and with spin–orbit coupling, in VASP, 2 runs (4 to 32 atoms): 29 to 833 s each on 16 vCPUs (AMD EPYC, Intel Xeon).", "r²SCAN relaxation of the superlattice in VASP (96 atoms): 364 s on 60 vCPUs (AMD EPYC)."]}